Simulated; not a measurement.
{"formula": "ZrPd6Te", "space_group": "P4/mmm", "property": "Bader charges", "method": {"name": "r²SCAN, with Bader's analysis of the density", "program": "our DFT code", "known_error": "In our tests on over 100 crystals, our DFT code's and VASP's mean charges of an element differed by 0.01 e in the median, and by about 0.3 e at most, in perchlorates, where our DFT code's match a calculation with all the electrons."}, "notes": ["Sites are numbered by element in the order of the structure's list, and are given only where an element's atoms differ by 0.05 e or more.", "A Bader charge is not an oxidation state: in a salt it's usually smaller, and in an alloy it also counts how the atoms share the space.", "Our own script averages the atoms' charges, and gives any maximum of the density on a bond between two like atoms of a non-metal or metalloid to those atoms.", "Electrons between the atoms, as in an electride, count as an atom's unless the density has a maximum there.", "The values leave out spin–orbit coupling."], "structure": {"cell": {"a": 4.018, "c": 8.151}, "sites": [["Zr", "1a", 0, 0, 0], ["Pd", "1c", 0.5, 0.5, 0], ["Pd", "1d", 0.5, 0.5, 0.5], ["Pd", "4i", 0, 0.5, 0.2386], ["Te", "1b", 0, 0, 0.5]], "relaxed_in": "r²SCAN", "starting_structure": "a calculated one from the Alexandria database"}, "values": {"mean_charges_e": {"Zr": 1.83, "Pd": -0.33, "Te": 0.16}, "charges_of_unlike_sites_e": {"Pd1": -0.49, "Pd2": -0.12, "Pd3": -0.35}, "mean_basin_volumes_Å3": {"Zr": 12.3, "Pd": 16.5, "Te": 20.2}}, "ground_state": {"method": "r²SCAN", "program": "our DFT code", "energy_above_hull_meV_per_atom": 57, "magnetic_order": "none"}, "run_times": {"this_property": ["Our DFT code, r²SCAN single point with Bader charges (8 atoms, 648 k-points): 20 s on 4 vCPUs (AMD EPYC)."]}}